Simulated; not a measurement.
{"formula": "TaFeNiRu", "space_group": "Pmmm", "property": "magnetic ground state among collinear orders", "method": {"name": "r²SCAN", "program": "dft", "known_error": "On metals of V to Ni other than oxides and halides in our tests, it told rightly whether a magnet has a net moment or is an antiferromagnet in 82 of 96, made strong magnets' net moments 14% too large on average, and gave moments to 13 of 22 that have no magnetic order. Its competing phases and elements may have used any of our builds. Put on one zero, their energies agreed within 0.13 meV per atom in nine of ten, but about one magnetic run in fifty ended in another state."}, "notes": ["The moments are spins alone, and a site's is that within a sphere whose radius is about 0.4 of its atom's shortest bond.", "The values with spin–orbit coupling rest on a further run, with no atom moved and the spins started along c. All the others leave it out.", "Moments that are too large can reverse the polarisation's sign, as they do in iron.", "r²SCAN puts the magnetic metals Cr, Fe and Co too low in energy beside many of their compounds, so one that has been made can seem unstable, most of all where that element is among its competing phases.", "In our tests r²SCAN made most magnetic metals' net moments too large, a few by over half. A weak moment can be several times too large, and even a large one may not be real."], "caution": "Some of these results are doubtful; see the notes after them.", "values": {"magnetic_order": "ferromagnetic", "kind_of_order_is_decided_in_this_method": true, "net_moment_μB_per_formula_unit": 2.64, "magnetisation_T": 0.58, "site_moments_μB": {"Ta": -0.26, "Fe": 2.66, "Ni": 0.19, "Ru": 0.32}, "spin_polarisation_at_fermi_level_percent": -54, "with_spin_orbit": {"sizes_of_spin_moments_μB": {"Ta": 0.26, "Fe": 2.66, "Ni": 0.19, "Ru": 0.31}, "net_spin_moment_μB_per_formula_unit": 2.65}, "without_it_on_the_same_k_points": {"sizes_of_spin_moments_μB": {"Ta": 0.26, "Fe": 2.66, "Ni": 0.19, "Ru": 0.31}, "net_spin_moment_μB_per_formula_unit": 2.63}, "list_of_orders": [{"order": "parallel spins", "energy_meV_per_magnetic_atom": 0}, {"order": "spins opposed in none of the Fe–Fe pairs at 3.62 Å, none at 3.78 Å and half at 3.89 Å", "energy_meV_per_magnetic_atom": 26}, {"order": "spins opposed in none of the Fe–Fe pairs at 3.62 Å, none at 3.78 Å and all at 3.89 Å", "energy_meV_per_magnetic_atom": 59}, {"order": "spins opposed in none of the Fe–Fe pairs at 3.62 Å, all at 3.78 Å and all at 3.89 Å", "energy_meV_per_magnetic_atom": 111}, {"order": "spins opposed in all of the Fe–Fe pairs at 3.62 Å, none at 3.78 Å and all at 3.89 Å", "energy_meV_per_magnetic_atom": 132}]}, "structure": {"cell": {"a": 3.619, "b": 3.78, "c": 3.893}, "sites": [["Ta", "1a", 0, 0, 0], ["Fe", "1g", 0, 0.5, 0.5], ["Ni", "1d", 0.5, 0, 0.5], ["Ru", "1f", 0.5, 0.5, 0]], "relaxed_in": "r²SCAN", "starting_structure": "a calculated one from the Alexandria database"}, "ground_state": {"method": "r²SCAN", "program": "dft", "energy_above_hull_meV_per_atom": 81}, "notes_on_the_results": {"notes": ["By their coarse meshes of k-points, the list's energies can be several meV off.", "The polarisation is averaged over about 0.1 eV, and is negative since it favours the minority spin.", "The opposed moments on Ta are too small to count in the order's name, and over 0.5 μB they would make it ferrimagnetic.", "This is the lowest state found from 11 collinear starts. The list's distances and energies, per Fe, are from rougher runs with fewer k-points, on the structure relaxed from parallel spins. With the two compared states relaxed and with the full k-points, the best other state lies 18.7 meV per Fe higher. The best other state turns over less often than the simplest orders do, as with two layers up and two down, or unevenly, as with one spin in four. Against parallel spins, the lowest of the simplest lies at +58 meV per Fe with the full k-points. The list leaves out further states, from +139 up."]}}